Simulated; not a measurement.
{"step": "SiCl2OC(CH3)(CHC(CH3)(O))* → acac* + SiCl2*", "abbreviations": {"acac": "acetylacetonate, C5H7O2"}, "face": "ScSi(010)", "about": "Part of a network of reactions for the thermal atomic layer deposition of ScSi on itself. The slab was cut from the crystal at rev-vdW-DF2's lattice (a = 3.975, b = 9.870, c = 3.658 Å), and is 7.6 Å thick, with its lowest 50% of atoms held and Sc and Si outermost. In rev-vdW-DF2 it had the lowest surface energy of 26 endings of 9 low-index faces that aren't polar, each in its smallest cell, at chemical potentials midway between those of the film's equilibria with its two neighbouring solids. In rev-vdW-DF2's tests of this slab with Cl, CO and an adatom, a finer k-mesh than the energies' moved an energy of adsorption by up to 0.01 eV (0.6%), a wider cell (where the site was the same) by 0.007 eV (0.3%), and more held layers by 0.02 eV (1.1%), where the percentages are of those energies' mean size. Its low work function can bring the program's warning of density in the vacuum, but 7.5 Å more vacuum moved the energies of HN(CH₃)₂, CH₃ and Br by at most 0.001 eV (0.1% of their binding).", "method": "Plane-wave PAW DFT in our DFT code. rev-vdW-DF2 made the structures and vibrations, from starts that learned potentials proposed, and r²SCAN+rVV10, optB88-vdW and RPBE are single points on those structures. optB88-vdW is close kin to rev-vdW-DF2, so their agreement shows little, and RPBE has no dispersion, so it binds large fragments too weakly. A star marks what is adsorbed. Each fragment is alone in its cell on a clean face, where a film that grows is crowded and rough. Energies are electronic, with no zero-point energy unless they say so. The slab is Sc44Si44, with its lowest 44 atoms held, in a cell of 1.60 nm² by 25 Å, with a dipole correction. Its k-mesh is 2×2 shifted for structures and 2×2 shifted for energies, which are extrapolated from a Gaussian smearing of 0.2 eV. Each energy had a search for lower electronic states. rev-vdW-DF2's also tested for a magnet, and the other methods have spin only where it found one. Wavenumbers are with the slab held still, so by the reduced mass the stretch of a bond to one of its atoms is too low, by up to about half where that atom is much the lighter. Reactants and products are each at their lowest found, and apart, from runs that aren't among those timed here. Atoms count as bonded within 1.22 times the sum of their covalent radii plus 0.1 Å, and hollows of different stacking aren't told apart.", "search": "The learned potential PET-MAD began 36 scans and 80 guesses with the bonds half made, and refined the lowest, which it also tried at 24 other places. Another learned potential climbed from 32 copies of the lowest tops. DFT tried 4 of the lowest paths, and a lower one may exist. Moves between sites and conformers are taken to be faster than the step. One calculator jumped between all these structures, which is the likely cause of any warning on its trajectory's energy.", "known_errors": ["Against 15 barriers of small molecules on Ru, Rh, Ir and NiAl, derived from measurements (three are those of functionals that match molecular beams, one of them RPBE), the mean absolute error was 0.41 eV (46% of the mean size) in rev-vdW-DF2, 0.50 (55%) in r²SCAN+rVV10, 0.35 (39%) in optB88-vdW and 0.16 (18%) in RPBE. On average rev-vdW-DF2 put the 7 from the gas 0.56 eV (77%) too low, the 5 splittings on the surface 0.29 eV (31%) too low and the 3 recombinations 0.28 eV (22%) too high. In rev-vdW-DF2, 29 differences between them of over 0.2 eV (0.87 on average) were 58% off, and 86% had the right sign. So rev-vdW-DF2 missed our pass mark (0.2 eV and 25%, with differences under 50% off and 85% right in sign). RPBE met it. Trends between faces are barely tested. No measured case had a halogen, a precursor or a large ligand, or was on Mo or a silicide.", "A random 162 steps were searched again on PET-MAD alone, about three times as hard and from another seed. In rev-vdW-DF2 its top was over 0.1 eV lower (about 14% of a typical barrier) in 24, and that much higher in 11. Only 10 of the lower ones were converged saddles that lead to the products, and those were at most 0.5 eV lower.", "As a test of the program alone, VASP made r²SCAN+rVV10 single points on the same structures for 1099 steps of smaller fragments without spin. Its barriers differed from our DFT code's by a mean 0.004 eV (0.6% of their mean size), and by at most 0.03."], "outcome": "The top is a saddle that was converged on DFT's forces, with a negative curvature along its mode. DFT relaxations from its two sides gave the structures before and after it. Those could stop at 0.05 eV/Å, so either may be a shelf and no true minimum.", "top_above_the_reactants_eV": {"rev-vdW-DF2": 0.81, "r²SCAN+rVV10": 1.0, "optB88-vdW": 0.84, "RPBE": 0.71, "range": "0.29 eV, 35% of their mean size (0.19 eV without RPBE)"}, "reaction_energy_eV": {"rev-vdW-DF2": -0.57, "r²SCAN+rVV10": -0.49, "optB88-vdW": -0.54, "RPBE": -0.66, "range": "0.17 eV, 30% of their mean size (0.08 eV without RPBE)", "signs": "agree"}, "rates": {"about": "By transition-state theory, at kT/h over the highest in free energy of the top and the two sides, with no tunnelling, diffusion or count of equivalent paths. Where two fragments meet, a constant is per site, and is to be multiplied by both coverages. The adsorbate's atoms vibrate harmonically on a rigid slab, with imaginary modes and those under 50 cm⁻¹ raised to that, which understates the entropy of what is loosely bound.", "°C": [200, 300, 400], "forward": {"rev-vdW-DF2_zero_point_change_to_the_top_eV": -0.04, "rev-vdW-DF2_prefactor_over_the_top_at_300_°C_per_s": "3.3e+13", "log10_rate_constant_per_s": {"rev-vdW-DF2": [5.2, 6.7, 7.8], "r²SCAN+rVV10": [3.2, 5.1, 6.4], "optB88-vdW": [4.9, 6.5, 7.6], "RPBE": [6.3, 7.6, 8.5], "range": [3.1, 2.5, 2.1], "range_without_RPBE": [2.0, 1.6, 1.4]}}, "backward": {"rev-vdW-DF2_zero_point_change_to_the_top_eV": -0.02, "rev-vdW-DF2_prefactor_over_the_top_at_300_°C_per_s": "7.7e+12", "log10_rate_constant_per_s": {"rev-vdW-DF2": [-1.7, 0.9, 2.7], "r²SCAN+rVV10": [-2.7, 0.0, 1.9], "optB88-vdW": [-1.6, 1.0, 2.7], "RPBE": [-1.5, 1.0, 2.8], "range": [1.2, 1.0, 0.9], "range_without_RPBE": [1.1, 1.0, 0.8]}}}, "in_rev-vdW-DF2": {"apart": {"SiCl2OC(CH3)(CHC(CH3)(O))*": "C to 1 Sc (×3); O to 1 Sc (×2); C to 2 Sc; H to 1 Sc; Si to 2 Sc; Cl to 1 Sc", "acac*": "O to 1 Sc (×2); C to 1 Sc (×2)", "SiCl2*": "Cl to 2 Sc (×2); Si to 4 Sc and 1 Si"}, "along_the_path": {"before": {"eV_against_the_top_on_the_structures_mesh": -0.12, "parting_O14–Si15_Å": 1.82, "bonded": "O to 1 Sc; C to 1 Sc (×2); O to 2 Sc; Si to 2 Sc and 1 Si; Cl to 1 Sc"}, "top": {"eV_against_the_top_on_the_structures_mesh": 0.0, "parting_O14–Si15_Å": 2.31, "bonded": "O to 1 Sc; C to 1 Sc (×2); O to 2 Sc; Si to 2 Sc and 1 Si; Cl to 1 Sc"}, "after": {"eV_against_the_top_on_the_structures_mesh": -0.07, "parting_O14–Si15_Å": 2.91, "bonded": "O to 1 Sc; C to 1 Sc (×2); O to 2 Sc; Si to 1 Sc and 1 Si; Cl to 1 Sc"}}, "at_the_top": {"bonds_to_the_slab_Å": {"O6–Sc(s)": [2.04], "C7–Sc(s)": [2.52], "C9–Sc(s)": [2.5], "O14–Sc(s)": [2.24, 2.26], "Si15–Sc(s)": [2.69, 3.3], "Si15–Si(s)": [2.84], "Cl16–Sc(s)": [2.61]}, "own_bonds_Å": {"C1–C5": 1.5, "C5–O6": 1.31, "C5–C7": 1.4, "C7–C9": 1.44, "C9–C10": 1.49, "C9–O14": 1.37, "Si15–Cl16": 2.33, "Si15–Cl17": 2.14}, "bader_charge_e": -2.04, "bader_charges_e": {"C1": 0.01, "C5": 0.67, "O6": -1.22, "C7": -0.18, "C9": 0.42, "C10": 0.01, "O14": -1.23, "Si15": 0.92, "Cl16": -0.74, "Cl17": -0.74}, "work_function_eV": {"clean": 2.94, "with_it": 3.67}, "d_band_centre_of_the_bonded_atoms_when_clean_eV": 1.38, "largest_move_of_a_slab_atom_Å": 0.31, "wavenumbers_cm-1": "92i 50 65 71 75 95 116 119 134 137 154 171 176 178 203 245 264 270 308 374 389 424 446 498 538 588 703 797 921 958 970 986 993 1116 1202 1282 1324 1327 1333 1392 1406 1415 1425 1470 2800 2823 2925 2960 3006 3012 3020", "structure_Å": "C1 0.00 0.00 3.24; H2 0.49 -0.58 4.04; H3 -0.34 0.96 3.65; H4 0.77 0.19 2.46; C5 -1.12 -0.79 2.64; O6 -0.80 -1.95 2.13; C7 -2.43 -0.28 2.63; H8 -2.60 0.73 3.01; C9 -3.58 -1.06 2.25; C10 -3.84 -2.43 2.77; H11 -2.89 -2.97 2.95; H12 -4.39 -2.37 3.72; H13 -4.45 -3.04 2.07; O14 -4.61 -0.40 1.63; Si15 -6.42 0.97 2.08; Cl16 -5.03 2.77 2.59; Cl17 -6.40 0.09 4.04; Sc(s) -0.56 -2.71 0.25; Sc(s) -3.00 0.30 0.24; Sc(s) -5.77 -1.59 0.10; Si(s) -5.54 1.05 -0.62; Sc(s) -8.13 1.49 0.08; Sc(s) -5.20 3.64 0.14"}}, "notes": ["Whatever has over nine atoms other than H is in a wider cell than the rest. Each energy is taken against its own cell's clean slab."], "run_times": ["a search for a fragment's poses with the learned potential PET-MAD (105 atoms): 1,129 s on 16 vCPUs (AMD EPYC).", "a search for a step's saddles with the learned potential PET-MAD (105 atoms): 4,788 s on 16 vCPUs (Intel Xeon).", "rev-vdW-DF2 search for a saddle and its ends in our DFT code, with the learned potential PET-MAD choosing the steps, 2 runs (105 atoms): 521 to 1,140 s each on 16 vCPUs (AMD EPYC).", "rev-vdW-DF2 relaxation of a slab in our DFT code (88 atoms): 95 s on 16 vCPUs (Intel Xeon).", "rev-vdW-DF2 single point on a slab in our DFT code, with a search for lower electronic states, 3 runs (88 to 105 atoms): 84 to 524 s each on 16 vCPUs (AMD EPYC, Intel Xeon).", "r²SCAN+rVV10 single point on a slab in our DFT code, with a search for lower electronic states, 2 runs (88 to 105 atoms): 126 to 163 s each on 16 vCPUs (AMD EPYC).", "optB88-vdW single point on a slab in our DFT code, with a search for lower electronic states, 2 runs (88 to 105 atoms): 41 to 48 s each on 16 vCPUs (AMD EPYC, Intel Xeon).", "RPBE single point on a slab in our DFT code, with a search for lower electronic states, 2 runs (88 to 105 atoms): 42 to 60 s each on 16 vCPUs (AMD EPYC, Intel Xeon).", "searches for saddles and their ends with a learned potential, and not DFT (105 atoms): 36 s on one shared H100.", "rev-vdW-DF2 force constants of an adsorbate by finite differences in our DFT code, 3 runs (105 atoms): 643 to 2,370 s each on 16 vCPUs (AMD EPYC, Intel Xeon)."]}